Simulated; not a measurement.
{"step": "Mo(NH3)I4* → Mo(NH2)(HI)I3*", "face": "β-Mo₂N(001)", "about": "Part of a network of reactions for the thermal atomic layer deposition of Mo2N on itself. The slab was cut from the crystal at rev-vdW-DF2's lattice (a = 4.244, c = 7.987 Å), and is 10.3 Å thick, with its lowest 67% of atoms held and Mo and N outermost. In rev-vdW-DF2 it had the lowest surface energy of 12 endings with the film's own formula, of 8 low-index faces that aren't polar, each in its smallest cell. In rev-vdW-DF2's tests of this slab with Cl, CO and an adatom, a finer k-mesh than the energies' moved an energy of adsorption by up to 0.03 eV (1.3%), a wider cell (where the site was the same) by 0.01 eV (0.4%), and more held layers by 0.01 eV (0.6%), where the percentages are of those energies' mean size. In rev-vdW-DF2 3.5% of the bulk crystal's phonon modes are imaginary, down to 125i cm⁻¹, so it may distort, though this slab didn't. By that functional's static energies this ending would take up more N wherever the film is stable, so a lone fragment here binds to a face that would probably be partly covered. Vibrations are taken on a rigid slab, so by the reduced mass the stretch of a bond to one of its N, other than H's, can be a quarter or more too low. The film is taken to be this form of the crystal, though it may grow in another, or be amorphous.", "method": "Plane-wave PAW DFT in our DFT code. rev-vdW-DF2 made the structures and vibrations, from starts that learned potentials proposed, and r²SCAN+rVV10, optB88-vdW and RPBE are single points on those structures. optB88-vdW is close kin to rev-vdW-DF2, so their agreement shows little, and RPBE has no dispersion, so it binds large fragments too weakly. A star marks what is adsorbed. Each fragment is alone in its cell on a clean face, where a film that grows is crowded and rough. Energies are electronic, with no zero-point energy unless they say so. The slab is Mo72N36, with its lowest 72 atoms held, in a cell of 1.08 nm² by 27.5 Å, with a dipole correction. Its k-mesh is 2×2 shifted for structures and 3×3 shifted for energies, which are extrapolated from a Gaussian smearing of 0.2 eV. Each energy had a search for lower electronic states. rev-vdW-DF2's also tested for a magnet, and the other methods have spin only where it found one. Wavenumbers are with the slab held still, so by the reduced mass the stretch of a bond to one of its atoms is too low, by up to about half where that atom is much the lighter. Reactants and products are each at their lowest found, and apart, from runs that aren't among those timed here. Atoms count as bonded within 1.22 times the sum of their covalent radii plus 0.1 Å, and hollows of different stacking aren't told apart.", "search": "The learned potential PET-MAD began 36 scans and 80 guesses with the bonds half made, and refined the lowest. Another learned potential climbed from 32 copies of the lowest tops. DFT tried 1 of the lowest paths, and a lower one may exist. Moves between sites and conformers are taken to be faster than the step. One calculator jumped between all these structures, which is the likely cause of any warning on its trajectory's energy.", "known_errors": ["Against 15 barriers of small molecules on Ru, Rh, Ir and NiAl, derived from measurements (three are those of functionals that match molecular beams, one of them RPBE), the mean absolute error was 0.41 eV (46% of the mean size) in rev-vdW-DF2, 0.50 (55%) in r²SCAN+rVV10, 0.35 (39%) in optB88-vdW and 0.16 (18%) in RPBE. On average rev-vdW-DF2 put the 7 from the gas 0.56 eV (77%) too low, the 5 splittings on the surface 0.29 eV (31%) too low and the 3 recombinations 0.28 eV (22%) too high. In rev-vdW-DF2, 29 differences between them of over 0.2 eV (0.87 on average) were 58% off, and 86% had the right sign. So rev-vdW-DF2 missed our pass mark (0.2 eV and 25%, with differences under 50% off and 85% right in sign). RPBE met it. Trends between faces are barely tested. No measured case had a halogen, a precursor or a large ligand, or was on Mo or a silicide.", "In all 26 whole reactions that were checked against tabulated enthalpies (of metal halides, carbonyls and RuO₄), all four methods put the way from the gaseous precursor to the film too far uphill, by a mean 1.6 to 1.9 eV a molecule (47% to 57% of the mean size). Their spread doesn't show this error, and how it's shared among the steps is unknown.", "A random 162 steps were searched again on PET-MAD alone, about three times as hard and from another seed. In rev-vdW-DF2 its top was over 0.1 eV lower (about 14% of a typical barrier) in 24, and that much higher in 11. Only 10 of the lower ones were converged saddles that lead to the products, and those were at most 0.5 eV lower.", "As a test of the program alone, VASP made r²SCAN+rVV10 single points on the same structures for 1099 steps of smaller fragments without spin. Its barriers differed from our DFT code's by a mean 0.004 eV (0.6% of their mean size), and by at most 0.03."], "outcome": "On the lowest proposed path DFT couldn't converge this step's saddle, so the barrier is only an estimate, which may be too high or too low. The top is no stationary point: DFT relaxed it with its reacting coordinates held where PET-MAD's path was highest, and with springs on any other bond within the adsorbate that was about to part. Its distances from the slab were held too, as a first relaxation slid away from that point or was otherwise unsound. ", "in_rev-vdW-DF2": {"apart": {"Mo(NH2)(HI)I3*": "Mo to 4 Mo; I to 1 Mo (×3); N to 1 Mo"}, "at_the_top": {"bonds_to_the_slab_Å": {"Mo1–N(s)": [2.16], "Mo1–Mo(s)": [2.45, 2.76], "I2–Mo(s)": [2.91, 3.36], "I3–Mo(s)": [2.89], "I4–Mo(s)": [2.84, 3.05, 3.14, 3.29], "I5–Mo(s)": [2.86, 2.91, 3.32, 3.39]}, "own_bonds_Å": {"Mo1–I2": 2.99, "Mo1–I3": 3.28, "Mo1–I4": 3.28, "Mo1–I5": 3.29, "Mo1–N6": 1.99, "N6–H7": 1.02, "N6–H8": 1.02, "I3–H9": 1.69}, "bader_charge_e": -0.9, "bader_charges_e": {"Mo1": 0.88, "I2": -0.41, "I3": 0.0, "I4": -0.42, "I5": -0.4, "N6": -1.12, "H7": 0.35, "H8": 0.35, "H9": -0.12}, "work_function_eV": {"clean": 4.15, "with_it": 3.95}, "d_band_centre_of_the_bonded_atoms_when_clean_eV": -0.3, "largest_move_of_a_slab_atom_Å": 0.27, "wavenumbers_cm-1": "102i 36i 12i 42 46 54 60 67 69 83 89 93 100 109 111 134 219 291 339 493 567 637 760 1508 1751 3311 3401", "structure_Å": "Mo1 0.00 0.00 1.78; I2 -2.40 1.64 2.47; I3 3.20 -0.29 2.45; I4 1.20 3.05 1.94; I5 1.00 -3.14 1.96; N6 -1.38 -1.25 2.49; H7 -2.36 -0.96 2.61; H8 -1.32 -2.26 2.60; H9 3.09 -1.59 3.52; Mo(s) -0.47 1.78 -0.28; N(s) 1.09 0.28 -0.07; Mo(s) -0.65 -1.26 -0.22; Mo(s) -3.47 1.75 -0.23; Mo(s) 2.62 -1.15 -0.25; Mo(s) 2.54 4.77 -0.31; Mo(s) 2.54 -4.13 -0.23; Mo(s) 2.57 1.91 -0.26; Mo(s) -0.42 -4.16 -0.36"}}, "notes": ["Mo(NH3)I4* has no energy, as it relaxed to Mo(NH3)I* + 3 I*."], "doubts": ["Some of these results are doubtful; see the notes after them."], "notes_on_the_results": {"doubts": ["Mo(NH2)(HI)I3* had the program's warning on its electronic state: density in vacuum."]}, "run_times": ["a search for a fragment's poses with the learned potential PET-MAD (117 atoms): 1,659 s on 16 vCPUs (Intel Xeon).", "a search for a step's saddles with the learned potential PET-MAD (117 atoms): 4,909 s on 16 vCPUs (Intel Xeon).", "rev-vdW-DF2 search for a saddle and its ends in our DFT code, with the learned potential PET-MAD choosing the steps (117 atoms): 7,843 s on 16 vCPUs (Intel Xeon).", "rev-vdW-DF2 relaxation of a slab in our DFT code (108 atoms): 56 s on 16 vCPUs (AMD EPYC).", "rev-vdW-DF2 single point on a slab in our DFT code, with a search for lower electronic states, 3 runs (108 to 117 atoms): 31 to 1,487 s each on 16 vCPUs (AMD EPYC, Intel Xeon).", "r²SCAN+rVV10 single point on a slab in our DFT code, with a search for lower electronic states, 2 runs (108 to 117 atoms): 227 to 300 s each on 16 vCPUs (AMD EPYC, Intel Xeon).", "optB88-vdW single point on a slab in our DFT code, with a search for lower electronic states, 2 runs (108 to 117 atoms): 95 to 125 s each on 16 vCPUs (AMD EPYC, Intel Xeon).", "RPBE single point on a slab in our DFT code, with a search for lower electronic states, 2 runs (108 to 117 atoms): 79 to 122 s each on 16 vCPUs (AMD EPYC, Intel Xeon).", "searches for saddles and their ends with a learned potential, and not DFT (117 atoms): 32 s on one shared H100.", "rev-vdW-DF2 relaxation of a held top in our DFT code, with the learned potential PET-MAD choosing the steps (117 atoms): 167 s on 16 vCPUs (AMD EPYC).", "rev-vdW-DF2 force constants of an adsorbate by finite differences in our DFT code, 2 runs (117 atoms): 575 to 848 s each on 16 vCPUs (AMD EPYC, Intel Xeon)."]}